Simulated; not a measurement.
{"formula": "AgAlSi2O6", "space_group": "C2/c", "property": "orbital make-up of the electronic states", "method": {"name": "r²SCAN, with Löwdin's projections of the states", "program": "our DFT code", "known_error": "In our tests on 61 crystals, our DFT code and VASP agreed within 0.05 eV on a centre and 1 point on a share nine times in ten, but another choice of orbitals often changes a share by 10 to 60% of itself, and typically moves a centre by 0.1 eV, or by 0.3 for an early metal's d and 0.7 for a metal's p."}, "notes": ["Our DFT code projects the states on free atoms' orbitals, made orthogonal by Löwdin's method, and our own script averages over energy, so counts and shares are approximate.", "A shell's centre is the mean energy of the middle 80% of its filled states, over all its element's atoms, and its marks are the means around their 10% and 90% points. Its count includes its share of the bonds, so a formally empty shell has one too.", "What a shell has below the lowest energy that is counted, as in the 2s bands of N, O and F, is left out, so its count can be short.", "Energies are from the valence-band top, and states are counted down to −12 eV. A shell may have gaps between its marks, so its centre is a mean and needn't be a level. Weight in a distant band can pull a mark far out, and the centre too.", "The shares of the highest filled and the lowest empty state are means over any states that are degenerate with them. Those within 0.3 eV can differ, since a flatter band nearby can outweigh that state.", "The remaining notes are on the crystal's structure and ground state.", "r²SCAN puts Cu's and Ag's filled d levels too high, so such a compound's gap is typically 0.8 to 1.5 eV too narrow, and can close."], "caution": "Some of these results are doubtful; see the notes after them.", "structure": {"cell": {"a": 9.943, "b": 10.891, "c": 5.254, "beta": 113.27}, "sites": [["Ag", "4e", 0, 0.093, 0.25], ["Al", "4e", 0, 0.7737, 0.25], ["Si", "8f", 0.2013, 0.4184, 0.1791], ["O", "8f", 0.0925, 0.3061, 0.0517], ["O", "8f", 0.1272, 0.125, 0.7018], ["O", "8f", 0.1775, 0.4773, 0.4426]], "relaxed_in": "r²SCAN", "starting_structure": "a calculated one from the Alexandria database"}, "values": {"filled_shells": {"Ag 4d": {"electrons_per_atom": 9.9, "centre_eV": -1.77, "lower_mark_eV": -3.6, "upper_mark_eV": -0.6}, "Al 3p": {"electrons_per_atom": 0.7, "centre_eV": -4.87, "lower_mark_eV": -6.8, "upper_mark_eV": -2.3}, "Si 3p": {"electrons_per_atom": 0.9, "centre_eV": -5.66, "lower_mark_eV": -7.8, "upper_mark_eV": -3.0}, "O 2p": {"electrons_per_atom": 5.2, "centre_eV": -3.92, "lower_mark_eV": -7.4, "upper_mark_eV": -1.6}}, "shares_within_0.3_eV_of_the_valence_band_top_percent": {"Ag 4d": 57, "O 2p": 37, "Si 3p": 1, "the rest": 5}, "shares_within_0.3_eV_of_the_conduction_band_bottom_percent": {"O 2p": 10, "Ag 4d": 4, "Si 3p": 1, "Al 3p": 1, "the rest": 84}, "shares_of_the_highest_filled_state_percent": {"Ag 4d": 54, "O 2p": 42, "the rest": 4}, "shares_of_the_lowest_empty_state_percent": {"O 2p": 8, "Ag 4d": 4, "the rest": 88}}, "ground_state": {"method": "r²SCAN", "program": "our DFT code", "energy_above_hull_meV_per_atom": 45, "magnetic_order": "none"}, "notes_on_the_results": {"notes": ["The rest of the states lies in shells that aren't named, such as most elements' outer s, or in no orbital, as between the atoms. At the conduction-band bottom it is so large that the named shells are a poor description. Most metals' empty p shells aren't projected on, so their neighbours' counts and shares take in part of that weight."]}, "run_times": {"this_property": ["Our DFT code, r²SCAN single point with density of states (20 atoms, 80 k-points, 768-point k-mesh for the density of states): 36 s on 16 vCPUs (AMD EPYC)."]}}